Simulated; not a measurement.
{"formula": "CaY2Ni9", "space_group": "R3m", "property": "relaxed structure and formation energy", "method": {"name": "r²SCAN", "program": "dft", "known_error": "On magnetic metals in our tests, it missed measured formation enthalpies by 0.08 eV per atom and volumes by 2% on average. Its competing phases and elements may have used any of our builds. Put on one zero, their energies agreed within 0.13 meV per atom in nine of ten, but about one magnetic run in fifty ended in another state."}, "notes": ["A learned potential took the relaxation's first steps, and DFT finished it. No distortion of lower symmetry was looked for, except any that an order of spins or orbitals brings, so the crystal may be unstable against one.", "The hull is built from a list of measured and predicted phases of these elements, in the same method. Most of those were relaxed by a learned potential and then loosely by DFT, which in a few left the potential's cell as it was.", "In our tests the cohesive energies of 22 transition metals missed by 0.4 eV per atom on average, and a compound carries its elements' errors in proportion.", "The states at the Fermi level are averaged over about 0.1 eV.", "A label such as Y1 counts that element's sites, in the structure's order.", "The formation energy is relative to fcc Ca, hcp Y (ferromagnetic in r²SCAN, unlike the real metal; the moments lower that metal by about 40 meV per Y atom) and ferromagnetic fcc Ni."], "caution": "Some of these results are doubtful; see the notes after them.", "structure": {"cell": {"a": 4.923, "c": 24.166}, "sites": [["Ca", "3a", 0, 0, 0], ["Y", "3a", 0, 0, 0.1383], ["Y", "3a", 0, 0, 0.2799], ["Ni", "3a", 0, 0, 0.4725], ["Ni", "3a", 0, 0, 0.6396], ["Ni", "3a", 0, 0, 0.8067], ["Ni", "9b", 0.1664, 0.8336, 0.5536], ["Ni", "9b", 0.1668, 0.8332, 0.3923]], "relaxed_in": "r²SCAN", "before_relaxation": {"source": "a guess, made by putting other elements into another crystal's structure, and relaxing or resizing it with learned potentials", "space_group": "R3m", "cell": {"a": 4.928, "c": 24.123}, "sites": [["Ca", "3a", 0, 0, 0], ["Y", "3a", 0, 0, 0.1385], ["Y", "3a", 0, 0, 0.2795], ["Ni", "3a", 0, 0, 0.472], ["Ni", "3a", 0, 0, 0.6394], ["Ni", "3a", 0, 0, 0.8065], ["Ni", "9b", 0.1664, 0.8336, 0.5533], ["Ni", "9b", 0.1671, 0.8329, 0.392]]}}, "values": {"formation_energy_eV_per_atom": -0.278, "energy_above_hull_meV_per_atom": 6, "cohesive_energy_eV_per_atom": 4.63, "band_gap_eV": 0.0, "states_at_fermi_level_per_eV_per_atom": 0.71, "unenhanced_sommerfeld_coefficient_mJ_per_K2_per_mol_of_atoms": 1.67, "density_g_per_cm3": 7.33, "volume_Å3_per_atom": 14.09, "magnetic_order": "ferromagnetic", "kind_of_order_is_decided_in_this_method": false, "net_moment_μB_per_formula_unit": 2.19, "dimensions_of_bonding": 3, "is_polar": true, "nearest_neighbours_Å": {"Ni–Ni": 2.41, "Ca–Ni": 2.84, "Y–Ni": 2.84}, "neighbours": {"Ca": "12 Ni (6 at 2.84, 3 at 2.92 and 3 at 3.08 Å) and 4 Y (3 at 3.12 and 1 at 3.34 Å)", "Y1": "18 Ni (6 at 2.84, 6 at 3.12 and 6 at 3.16 Å), 1 Ca at 3.34 Å and 1 Y at 3.42 Å", "Y2": "12 Ni (6 at 2.85, 3 at 2.91 and 3 at 3.07 Å), 3 Ca at 3.12 Å and 1 Y at 3.42 Å", "Ni1 and Ni3": "9 Ni (6 at 2.41 to 2.42 and 3 at 2.84 Å) and 3 Y at 2.84 Å", "Ni2": "6 Ni at 2.52 Å, 3 Y at 2.91 Å and 3 Ca at 2.92 Å [icosahedron]", "Ni4": "7 Ni at 2.41 to 2.52 Å, 4 Y (2 at 2.85 and 2 at 3.16 Å) and 1 Ca at 3.08 Å [icosahedron]", "Ni5": "7 Ni at 2.41 to 2.52 Å, 2 Ca at 2.84 Å and 3 Y (1 at 3.07 and 2 at 3.12 Å) [icosahedron]"}, "lowest_mixture_of_other_formulas": [{"formula": "Y5Ni19", "space_group": "R-3m", "share_of_atoms": 0.667, "formation_energy_eV_per_atom": -0.325, "structure_is_by_analogy": true}, {"formula": "CaNi", "space_group": "R-3m", "share_of_atoms": 0.167, "formation_energy_eV_per_atom": -0.114, "structure_is_from": "Alexandria"}, {"formula": "YNi5", "space_group": "P6/mmm", "share_of_atoms": 0.167, "formation_energy_eV_per_atom": -0.292, "structure_is_from": "the Materials Project"}], "energy_above_that_mixture_meV_per_atom": 6}, "notes_on_the_results": {"notes": ["Learned potentials relaxed some other structures of this formula and put them higher, and DFT didn't calculate them, so one may still be lower. The nearest is in space group R-3m, and is estimated to lie about 15 meV per atom higher.", "The relaxed crystal is itself among the listed phases, one built by analogy with a form of Pr₂MgNi₉.", "The magnetic order is undecided, since the lowest states are too close to rank with confidence. DFT often gives a metal weak moments that the real one lacks, so this one's may not be real."]}, "run_times": {"relaxation_and_ground_state": ["The learned potential PET-OMat, first guess at the structure, which DFT may not use (12 atoms): 9 s on 4 vCPUs (AMD EPYC).", "r²SCAN single point, 12 runs (12 atoms): from 10 s (64 k-points, spin-polarised) to 38 s (196 k-points, spin-polarised, light settings) on 4 vCPUs (AMD EPYC), summing to 5.7 min.", "r²SCAN single point, 4 runs (spin-polarised): from 18 s (24 atoms, 98 k-points, light settings) to 36 s (24 atoms, 256 k-points) on 16 vCPUs (AMD EPYC), summing to 97 s.", "r²SCAN relaxation, 2 runs (12 atoms, 256 k-points, 5 steps): 13 s and 27 s (spin-polarised) on 16 vCPUs (AMD EPYC).", "r²SCAN single point with band energies (12 atoms, 512 k-points, bands at 150 k-points, spin-polarised): 43 s on 16 vCPUs (AMD EPYC).", "Together these used 71 vCPU-minutes."]}}